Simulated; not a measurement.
{"formula": "Sr2Ag3Al4Sn", "space_group": "P-4m2", "property": "Bader charges", "method": {"name": "r²SCAN, with Bader's analysis of the density", "program": "our DFT code", "known_error": "In our tests on over 100 crystals, our DFT code's and VASP's mean charges of an element differed by 0.01 e in the median, and by about 0.3 e at most, in perchlorates, where our DFT code's match a calculation with all the electrons."}, "notes": ["Sites are numbered by element in the order of the structure's list, and are given only where an element's atoms differ by 0.05 e or more.", "A Bader charge is not an oxidation state: in a salt it's usually smaller, and in an alloy it also counts how the atoms share the space.", "Our own script averages the atoms' charges, and gives any maximum of the density on a bond between two like atoms of a non-metal or metalloid to those atoms.", "Electrons between the atoms, as in an electride, count as an atom's unless the density has a maximum there.", "The values leave out spin–orbit coupling."], "structure": {"cell": {"a": 4.465, "c": 11.343}, "sites": [["Sr", "2g", 0, 0.5, 0.2567], ["Ag", "1a", 0, 0, 0], ["Ag", "2g", 0, 0.5, 0.6276], ["Al", "1c", 0.5, 0.5, 0.5], ["Al", "1d", 0, 0, 0.5], ["Al", "2g", 0, 0.5, 0.8553], ["Sn", "1b", 0.5, 0.5, 0]], "relaxed_in": "r²SCAN", "starting_structure": "a calculated one from the Alexandria database"}, "values": {"mean_charges_e": {"Sr": 1.37, "Ag": -1.59, "Al": 0.8, "Sn": -1.15}, "charges_of_unlike_sites_e": {"Ag1": -0.9, "Ag2": -1.94, "Al1": 0.88, "Al2": 0.88, "Al3": 0.71}, "mean_basin_volumes_Å3": {"Sr": 19.7, "Ag": 30.2, "Al": 16.0, "Sn": 32.4}}, "ground_state": {"method": "r²SCAN", "program": "our DFT code", "energy_above_hull_meV_per_atom": 69, "magnetic_order": "none"}, "run_times": {"this_property": ["Our DFT code, r²SCAN single point with Bader charges (10 atoms, 384 k-points): 33 s on 4 vCPUs (AMD EPYC)."]}}